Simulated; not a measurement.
{"defect": "a vacancy of O", "place": "3.0 Å into the β-Ga₂O₃ from interface 2, β-Ga₂O₃(-201) over amorphous SiO₂", "stack": "amorphous SiO₂ on β-Ga₂O₃(-201)", "series": ["the O vacancy in a stack of amorphous SiO₂ on β-Ga₂O₃(-201), by its depth at interface 2, β-Ga₂O₃(-201) over amorphous SiO₂"], "model": "The clean cell has 249 atoms and is 10.6 × 10.6 Å in the plane. It repeats 14 Å of β-Ga₂O₃ and 13 Å of amorphous SiO₂, with no vacuum. The periodic stack has 14 Å of β-Ga₂O₃(-201), at its own lattice, and 13 Å of amorphous SiO₂, with two abrupt interfaces and no hydrogen. The glass was melted and quenched between the crystal's faces, with springs to keep the crystal whole, on the learned potential NEP89, and then annealed on the learned potential PET-MAD, while a restraint kept the layers from polarising along the normal. This one was chosen from 8 that r²SCAN relaxed, by their energies, gaps, built-in fields and odd coordinations. r²SCAN aged it by keeping whichever of 210 local disturbances lowered it, and relaxed its atoms and its period. In r²SCAN its highest filled orbital is a tail state, mostly on one O atom. It is one model of many possible local structures. In HSE06 the clean stack has filled states on O up to 0.4 eV over the crystal's valence edge, which can take a hole from a defect.", "method": "Plane-wave PAW DFT in our DFT code, with waves that fade out about a cutoff of 510 eV and end at 561, the one k-point (¼, ¼, ¼) and 0.01 eV of Gaussian smearing. The meta-GGA r²SCAN and the screened hybrid HSE06 each relaxed all the atoms, at a fixed lattice. The learned potential PET-MAD, which knows no charge, relaxed 58 starts near this site and proposed 22 forms. Rough neutral single points, and then the relaxed states' orbitals, suggested which charges could be stable with the Fermi level between about -0.2 and 4.4 eV on HSE06's scale below. No charge past ±4 was tried, nor past ±2 in a cell that differs from the clean one only by an O atom or an added H. r²SCAN relaxed the likeliest forms, and some that were built by rule, with the charge +2, +1, 0, −1 or −2. In each charge that it held, it also relaxed any new form among the lowest two that another learned potential found from those forms and 32 or more distortions. That search had two rounds, whose starts and forms are counted together, repeats included. The second had more and other distortions, and handed up to twice as many forms to r²SCAN. In the end each charge's Gaussian was moved across the layers from the defect's centre, by its fitted dipole over that charge and by 4 Å at most. The dipole was fitted again there, and that correction is the one used unless it gave a lower energy. The forms were then ranked again. HSE06 relaxed the lowest of them and further starts, with the charge +2, +1, 0, −1 or −2. Each charge's lowest state was then solved again, in every functional, with a free spin and a search for lower electronic states. A charge counts only if it stays at the defect. Its periodic images are removed by this study's own solution of Komsa and Pasquarello's model, with a Gaussian charge and a fitted dipole between layers of calculated permittivity, lined up at the far atoms. As a check, HSE06 relaxed each state again in a cell of twice the area, without that search. A layer's band edges are calculated apart, in the same functional on a k-mesh, and lined up by the potential at its inner atoms. They are the bulk material's, and lack a thin layer's confinement, though a monolayer's are those of the lone sheet. A crystal's have r²SCAN's shift from spin–orbit coupling, which nothing else has, and a glass's lie in the tails of its bands. No energy has vibrations or temperature.", "known_errors": "Against 10 measured levels of dangling bonds at Si and SiC under SiO₂, HSE06 was 0.58 eV off on average (28% of the gap). That failed our check, as it did no better between like cases than predicting no change. On Si its +1/0 levels were on average 0.31 eV too low (28%), and its 0/−1 levels 0.13 eV too high (12%). On SiC those of a C adatom over a second-layer C, which may not be the measured centre, were 2.01 eV too high (62%). Against 46 measured levels of main-group defects in bulk crystals, placed in the middle of such stacks' channels, HSE06 gave a value for 43, and was 0.13 eV off on average (7% of the gap). That missed our marks, but beat predicting no change between like cases. Against 24 measured levels of transition metals placed likewise, HSE06 was 0.18 eV off on average (13% of the gap). That passed our check. Against 9 measured levels in insulators, which are less surely assigned, HSE06 gave a value for 7, and was 0.54 eV off on average (8% of the insulator's calculated gap), mostly too low. That missed our marks, but beat predicting no change between like cases. Against 36 measured valence offsets at insulators, HSE06 was 0.73 eV off on average (36% of their size), mostly too low. That missed our marks, but beat predicting no change between like cases. HSE06's isotropic hyperfine couplings were a median of 22% from 9 measured ones. That missed our marks, but beat predicting no change between like cases. This stack's HSE06 barrier for holes from β-Ga₂O₃ into amorphous SiO₂, as a mean over its interfaces, is 0.39 eV (39%) under the median of 3 laboratories' measurements, which span 0.8 eV. A 4×4 k-mesh moved r²SCAN's formation energies of seven defects by up to 0.03 eV (about 1%) in a stack on Si that is 12 Å wide, and a Si vacancy's by 0.18 eV (about 5%) in one of 11 Å. The search for forms had one round unless the method says two, and it can miss a lower one, above all in a glass. After one round, a harder search put some charge over 0.1 eV lower in r²SCAN in 18 of 70 random defects, by 0.55 eV on average (19% of those formation energies) and up to 1.3. After two, a third round did so in 8 of 50 others, by 0.47 eV on average (23% of those formation energies) and up to 1.0. A state with fewer than two unpaired electrons had our DFT code's light search for lower electronic states, and its standard one lowered none of 180 such states. In 139 defects, VASP's r²SCAN levels on the same structures differed by 0.02 eV on average (0.8% of the first layer's HSE06 gap).", "notes": ["In HSE06's charge +2 the stack has rebonded well beyond the defect, and an atom over 5 Å away has moved by over 1 Å. Its energy and levels include that rearrangement.", "A cell of twice the area moves HSE06's energy of charge +2 by +0.37 eV, so the values aren't converged to better than that.", "In a cell of twice the area, charge +2 relaxed to other bonds, which is part of its change there.", "At a level outside the gap of β-Ga₂O₃, one of the two charges would in time give its carrier to those bands. It stays at the defect here, since this thin cell's gap is wider or its own atoms hold it."], "conventions": "Edges, levels and orbitals count from each functional's own valence edge of β-Ga₂O₃, where that layer comes nearest to the defect. A formation energy has the Fermi level there, and exchanges atoms with O₂ molecules. Atoms keep their numbers in the clean stack. The near atoms' places count from the defect's centre, with z across the layers. Each is at its periodic image nearest that, so a bond may cross the cell's edge. An IAO charge is an atom's charge in our DFT code's intrinsic atomic orbitals. A distortion includes any shift of whole layers against each other, which so small a cell can exaggerate.", "the_site_in_the_clean_stack_in_HSE06": {"atoms": [{"atom": "O105", "bonds_angstrom": ["Ga 1.935", "Ga 2.016", "Ga 2.018", "Ga 2.102"], "bond_angles_degrees": [89.6, 90.3, 96.1, 111.7, 122.4, 125.5], "iao_charge": -0.74}], "distances_between_its_neighbours_angstrom": [2.84, 2.92, 2.94, 3.41, 3.51, 3.54]}, "band_edges_eV": {"HSE06": {"β-Ga₂O₃": {"valence": 0.0, "conduction": 4.19}, "amorphous SiO₂": {"valence": -0.38, "conduction": 7.09}}, "HISS": {"β-Ga₂O₃": {"valence": 0.0, "conduction": 5.35}, "amorphous SiO₂": {"valence": -0.39, "conduction": 8.15}}, "TASK": {"β-Ga₂O₃": {"valence": 0.0, "conduction": 4.22}, "amorphous SiO₂": {"valence": -0.44, "conduction": 8.06}}, "r²SCAN": {"β-Ga₂O₃": {"valence": 0.0, "conduction": 3.02}, "amorphous SiO₂": {"valence": -0.36, "conduction": 6.01}}, "G₀W₀ from HSE06, in the bulk crystal, on HSE06's scale, with no like correction to the defect's levels": {"known_error": "G₀W₀'s edges aren't shown to be better than the hybrids'. It has no vertex terms or vibrations, its gap of Si is 1.41 eV, or 26% over the 1.12 measured at room temperature, and a start from r²SCAN made seven crystals' gaps 6 to 15% narrower.", "β-Ga₂O₃": {"valence": -1.09, "conduction": 4.38}}}, "lowest held charges as the Fermi level rises through the gap of β-Ga₂O₃": {"HSE06": ["+2", "0"], "HISS": ["+2", "0", "−1"], "TASK": ["+2", "0", "−1"], "r²SCAN": ["+2", "0"]}, "charge_transition_levels": [{"charges": "+2/+1", "eV": {"HSE06": 3.86, "HISS": 4.45, "TASK": 4.0, "r²SCAN": 2.93}, "against β-Ga₂O₃": {"in the gap": ["HSE06", "HISS", "TASK", "r²SCAN"]}, "in_HSE06": {"both_charges_can_be_the_lowest": false, "mass_weighted_distortion_angstrom_root_u": 25.3, "that without the shift of the whole β-Ga₂O₃ against the rest": 22.7, "note": "The two charges differ in their bonds, so the distortion and any relaxation energy include that rebonding, which may have a barrier.", "from the edges of β-Ga₂O₃, eV": {"over_valence": 3.86, "under_conduction": 0.33}, "from the edges of amorphous SiO₂, eV": {"over_valence": 4.24, "under_conduction": 3.23}, "at the fixed atoms of charge +1": {"vertical_level_eV": 1.79, "relaxation_energy_eV": 2.07}, "eV in a cell of twice the area": 3.52}}, {"charges": "+2/0", "eV": {"HSE06": 3.27, "HISS": 3.83, "TASK": 3.02, "r²SCAN": 2.38}, "against β-Ga₂O₃": {"in the gap": ["HSE06", "HISS", "TASK", "r²SCAN"]}, "in_HSE06": {"both_charges_can_be_the_lowest": true, "mass_weighted_distortion_angstrom_root_u": 27.8, "that without the shift of the whole β-Ga₂O₃ against the rest": 25.0, "note": "The two charges differ in their bonds, so the distortion and any relaxation energy include that rebonding, which may have a barrier.", "from the edges of β-Ga₂O₃, eV": {"over_valence": 3.27, "under_conduction": 0.93}, "from the edges of amorphous SiO₂, eV": {"over_valence": 3.65, "under_conduction": 3.82}, "eV in a cell of twice the area": 3.09}}, {"charges": "+1/0", "eV": {"HSE06": 2.67, "HISS": 3.22, "TASK": 2.04, "r²SCAN": 1.83}, "against β-Ga₂O₃": {"in the gap": ["HSE06", "HISS", "TASK", "r²SCAN"]}, "in_HSE06": {"both_charges_can_be_the_lowest": false, "mass_weighted_distortion_angstrom_root_u": 12.3, "note": "The two charges differ in their bonds, so the distortion and any relaxation energy include that rebonding, which may have a barrier.", "from the edges of β-Ga₂O₃, eV": {"over_valence": 2.67, "under_conduction": 1.52}, "from the edges of amorphous SiO₂, eV": {"over_valence": 3.06, "under_conduction": 4.41}, "at the fixed atoms of charge +1": {"vertical_level_eV": 4.45, "relaxation_energy_eV": 1.77}, "at the fixed atoms of charge 0": {"vertical_level_eV": 1.22, "relaxation_energy_eV": 1.45}, "eV in a cell of twice the area": 2.65}}, {"charges": "0/−1", "eV": {"HSE06": 4.39, "HISS": 5.06, "TASK": 3.7, "r²SCAN": 3.39}, "against β-Ga₂O₃": {"over the conduction edge": ["HSE06", "r²SCAN"], "in the gap": ["HISS", "TASK"]}, "in_HSE06": {"both_charges_can_be_the_lowest": true, "mass_weighted_distortion_angstrom_root_u": 13.8, "note": "The two charges differ in their bonds, so the distortion and any relaxation energy include that rebonding, which may have a barrier.", "from the edges of β-Ga₂O₃, eV": {"over_valence": 4.39, "under_conduction": -0.2}, "from the edges of amorphous SiO₂, eV": {"over_valence": 4.77, "under_conduction": 2.7}, "at the fixed atoms of charge −1": {"vertical_level_eV": 2.78, "relaxation_energy_eV": 1.61}, "eV in a cell of twice the area": 4.33}}], "U = E(q+1) + E(q−1) − 2E(q), in eV, by q": {"+1": {"HSE06": -1.18, "HISS": -1.23, "TASK": -1.97, "r²SCAN": -1.1}, "0": {"HSE06": 1.71, "HISS": 1.85, "TASK": 1.67, "r²SCAN": 1.56}}, "charge_states": [{"charge": "+2", "formation_energy_eV": {"HSE06": -1.6, "HISS": -2.33, "r²SCAN": 0.37}, "in_HSE06": {"net_spin_moment_mu_B": 0, "atoms": [{"atom": "Ga17", "bonds_angstrom": {"O99": 1.807, "O92": 1.809, "O63": 1.813}, "bond_angles_degrees": [112.8, 113.1, 117.1], "iao_charge": 1.17, "iao_charge_in_the_clean_stack": 1.14}, {"atom": "Ga11", "bonds_angstrom": {"O122": 1.812, "O101": 1.89, "O148": 1.932, "O126": 2.017, "O119": 2.177}, "iao_charge": 1.17, "iao_charge_in_the_clean_stack": 1.12}, {"atom": "Ga2", "bonds_angstrom": {"O143": 1.801, "O148": 1.822, "O131": 1.825, "O188": 2.177}, "bond_angles_degrees": [97.0, 105.3, 106.1, 113.4, 115.4, 119.4], "iao_charge": 1.21, "iao_charge_in_the_clean_stack": 1.18}, {"atom": "Ga12", "bonds_angstrom": {"O127": 1.832, "O122": 1.864, "O109": 1.91, "O143": 1.925, "O111": 2.121}, "iao_charge": 1.16, "iao_charge_in_the_clean_stack": 1.14}, {"atom": "Ga1", "bonds_angstrom": {"O133": 1.784, "O146": 1.785, "O150": 1.826, "O106": 2.166}, "bond_angles_degrees": [79.7, 84.3, 116.3, 117.1, 120.6, 129.6], "iao_charge": 1.18, "iao_charge_in_the_clean_stack": 1.19}, {"atom": "O199", "bonds_angstrom": {"Si172": 1.601, "Ga5": 1.777}, "bond_angles_degrees": [124.0], "iao_charge": -0.86, "iao_charge_in_the_clean_stack": -0.81}, {"atom": "Ga5", "bonds_angstrom": {"O199": 1.777, "O146": 1.785, "O147": 1.814, "O186": 2.248}, "bond_angles_degrees": [81.2, 95.3, 105.1, 112.2, 113.4, 144.5], "iao_charge": 1.25, "iao_charge_in_the_clean_stack": 1.21}, {"atom": "O134", "bonds_angstrom": {"Si172": 1.669, "Ga6": 2.009, "Ga10": 2.014}, "bond_angles_degrees": [98.4, 126.7, 130.3], "iao_charge": -0.83, "iao_charge_in_the_clean_stack": -0.79}], "distances_across_the_defect_angstrom": {"Ga11–Ga2": 3.26, "Ga2–Ga12": 3.34, "Ga11–Ga12": 3.42, "Ga17–Ga2": 4.19, "Ga17–Ga12": 4.54, "Ga17–Ga11": 4.54}, "new_bonds_angstrom": {"Ga1–O106": 2.17, "Ga2–O188": 2.18, "Ga5–O186": 2.25, "Ga12–O122": 1.86, "O134–Si172": 1.67}, "broken_bonds_angstrom": {"Ga1–O199": 3.72, "Ga5–O134": 3.16, "O122–Si172": 3.61}, "largest_move_of_a_host_atom_angstrom": {"within 5 Å": 1.15, "beyond": 1.26}, "included_correction_for_periodic_images_eV": 0.2, "near_atoms_angstrom": {"O122": [0.8, -1.13, -1.28], "Ga11": [1.58, 0.48, -1.0], "Ga12": [-0.83, -1.96, -0.91], "O148": [0.46, 1.44, -2.25], "O101": [1.98, 1.88, 0.2], "O92": [-0.79, 2.59, 0.48], "O143": [-1.77, -0.74, -2.06], "O119": [2.78, -0.8, 0.28], "Ga2": [-1.25, 0.9, -2.58], "O111": [0.47, -2.96, 0.44], "Ga17": [-2.04, 1.72, 1.45], "O99": [-2.96, 0.5, 0.49], "O74": [1.4, 0.47, 2.92], "O109": [-2.31, -2.3, 0.24], "Ga6": [2.09, -2.51, -0.59], "O76": [-0.78, -1.61, 2.98], "O131": [-2.33, 2.06, -1.68], "O63": [-1.44, 1.21, 3.08], "O126": [3.36, 0.85, -1.86], "O127": [-1.15, -3.59, -1.66], "O134": [3.48, -1.93, -1.93], "Ga10": [4.48, -0.63, -0.76], "O133": [1.65, -4.13, -1.58], "O150": [2.71, 3.51, -2.03], "O188": [-1.77, 0.7, -4.69], "Si172": [3.45, -1.96, -3.6], "O147": [-3.89, -3.04, -2.19], "O106": [4.13, 4.18, 0.15], "Ga1": [3.23, 5.19, -1.54], "O199": [4.4, -3.15, -4.11], "O146": [4.62, -4.96, -1.79], "Ga5": [-5.09, -4.07, -3.07], "O186": [-5.05, 4.55, -4.14]}}, "change of HSE06's formation energy in a cell of twice the area, eV": 0.37, "higher_forms_without_the_electronic_search": {"r²SCAN": [{"eV_higher": 0.4, "net_spin_moment_mu_B": 0, "new_bonds_angstrom": {"Ga2–O92": 2.04, "Ga17–O81": 2.23, "Ga17–O115": 2.13}, "broken_bonds_angstrom": {"Ga8–O92": 2.45, "Ga14–O115": 2.3}}]}}, {"charge": "+1", "formation_energy_eV": {"HSE06": 2.26, "HISS": 2.12, "r²SCAN": 3.3}, "in_HSE06": {"net_spin_moment_mu_B": 1, "atoms": [{"atom": "Ga17", "bonds_angstrom": {"O63": 1.82, "O92": 1.831, "O99": 1.838, "O115": 2.092}, "bond_angles_degrees": [88.2, 92.1, 103.6, 109.0, 114.1, 142.9], "iao_charge": 1.13, "iao_charge_in_the_clean_stack": 1.14}, {"atom": "Ga11", "bonds_angstrom": {"O148": 1.908, "O119": 1.93, "O126": 1.969, "O101": 1.986, "O122": 2.182}, "iao_charge": 0.98, "iao_charge_in_the_clean_stack": 1.12}, {"atom": "Ga2", "bonds_angstrom": {"O131": 1.82, "O148": 1.853, "O143": 1.864}, "bond_angles_degrees": [108.2, 110.3, 111.8], "iao_charge": 0.99, "iao_charge_in_the_clean_stack": 1.18}, {"atom": "Ga12", "bonds_angstrom": {"O127": 1.825, "O143": 1.853, "O111": 1.867, "O109": 1.893}, "bond_angles_degrees": [89.0, 98.9, 100.8, 102.2, 105.0, 146.7], "iao_charge": 1.1, "iao_charge_in_the_clean_stack": 1.14}, {"atom": "Ga14", "bonds_angstrom": {"O146": 1.869, "O123": 1.875, "O107": 1.93, "O106": 1.952, "O130": 2.121}, "iao_charge": 1.11, "iao_charge_in_the_clean_stack": 1.11}, {"atom": "O115", "bonds_angstrom": {"Ga24": 1.895, "Ga17": 2.092, "Ga9": 2.125, "Ga8": 2.244}, "bond_angles_degrees": [83.4, 87.7, 87.9, 89.9, 132.3, 136.2], "iao_charge": -0.76, "iao_charge_in_the_clean_stack": -0.75}], "distances_across_the_defect_angstrom": {"Ga11–Ga2": 2.77, "Ga2–Ga12": 2.98, "Ga17–Ga2": 3.13, "Ga11–Ga12": 3.55, "Ga17–Ga12": 4.69, "Ga17–Ga11": 4.71}, "new_bonds_angstrom": {"Ga17–O115": 2.09}, "broken_bonds_angstrom": {"Ga14–O115": 2.31}, "largest_move_of_a_host_atom_angstrom": {"within 5 Å": 1.18, "beyond": 0.21}, "hirshfeld_spins": {"Ga2": 0.24, "Ga11": 0.2, "O148": 0.11, "Ga12": 0.08}, "hyperfine_couplings_MHz": [{"atom": "Ga2", "isotope": "Ga-69", "isotropic": 1195.4, "principal_values": [1151.8, 1153.4, 1281.1]}, {"atom": "Ga11", "isotope": "Ga-69", "isotropic": 871.7, "principal_values": [837.4, 838.4, 939.3]}, {"atom": "O148", "isotope": "O-17", "isotropic": -126.9, "principal_values": [-161.6, -109.9, -109.3]}, {"atom": "O143", "isotope": "O-17", "isotropic": -106.4, "principal_values": [-127.6, -96.1, -95.5]}], "localised_orbitals": [{"eV": 2.42, "spin": "up", "filling": 1.0, "share_on_the_near_atoms": 0.88, "largest_shares": {"Ga2": 0.23, "Ga11": 0.19, "O148": 0.1, "O143": 0.07}}, {"eV": 4.09, "spin": "down", "filling": 0.0, "share_on_the_near_atoms": 0.66, "largest_shares": {"Ga2": 0.15, "Ga11": 0.13, "O148": 0.07, "Ga12": 0.06}}, {"eV": 6.42, "spin": "up", "filling": 0.0, "share_on_the_near_atoms": 0.42, "largest_shares": {"Ga11": 0.11, "Ga5": 0.1, "Ga2": 0.06, "Ga12": 0.04}}], "included_correction_for_periodic_images_eV": 0.05, "near_atoms_angstrom": {"Ga2": [-0.78, 0.88, -1.22], "Ga11": [1.92, 0.4, -0.85], "Ga12": [-0.65, -2.05, -0.7], "O143": [-1.36, -0.78, -1.84], "O92": [-0.49, 2.48, 0.48], "O148": [0.8, 1.37, -2.05], "O111": [0.75, -2.51, 0.45], "O99": [-2.58, 0.5, 0.58], "O119": [2.86, -0.72, 0.4], "Ga17": [-1.86, 1.89, 1.54], "O122": [1.83, -1.47, -1.98], "O101": [2.35, 1.99, 0.26], "O109": [-2.11, -2.42, 0.45], "O131": [-2.11, 2.09, -1.53], "O74": [1.47, 0.53, 3.0], "O76": [-0.69, -1.56, 3.03], "O63": [-1.34, 1.27, 3.17], "O127": [-0.94, -3.65, -1.53], "Ga9": [-3.72, 1.54, -0.7], "O126": [3.58, 0.9, -1.77], "Ga8": [-1.58, 3.77, -0.79], "O115": [-3.24, 3.16, 0.6], "Ga24": [-3.66, 3.66, 2.38], "O123": [-2.84, 4.92, -1.5], "O130": [-4.8, 2.93, -1.78], "O106": [4.52, 4.06, 0.34], "O107": [-4.25, -4.41, 0.46], "Ga14": [-4.48, 4.68, -0.62], "O146": [4.76, -4.95, -1.87]}}, "change of HSE06's formation energy in a cell of twice the area, eV": 0.03, "higher_forms_without_the_electronic_search": {"HSE06": [{"eV_higher": 0.13, "net_spin_moment_mu_B": 1}], "r²SCAN": [{"eV_higher": 0.15, "net_spin_moment_mu_B": 1}, {"eV_higher": 0.35, "net_spin_moment_mu_B": 1, "new_bonds_angstrom": {"Ga17–O115": 2.13}, "broken_bonds_angstrom": {"Ga14–O115": 2.31}}]}}, {"charge": "0", "formation_energy_eV": {"HSE06": 4.93, "HISS": 5.33, "r²SCAN": 5.14}, "in_HSE06": {"net_spin_moment_mu_B": 0, "atoms": [{"atom": "Ga17", "bonds_angstrom": {"O63": 1.874, "O92": 1.876, "O99": 1.888, "Ga2": 2.523}, "bond_angles_degrees": [76.8, 78.1, 98.3, 101.7, 108.9, 175.3], "iao_charge": 0.75, "iao_charge_in_the_clean_stack": 1.14}, {"atom": "Ga11", "bonds_angstrom": {"O148": 1.882, "O119": 1.883, "O101": 1.934, "O126": 1.95, "O122": 2.263}, "iao_charge": 1.06, "iao_charge_in_the_clean_stack": 1.12}, {"atom": "Ga2", "bonds_angstrom": {"O131": 1.815, "O143": 1.841, "O148": 1.849, "Ga17": 2.523}, "bond_angles_degrees": [89.6, 111.9, 112.0, 112.0, 113.4, 116.1], "iao_charge": 0.9, "iao_charge_in_the_clean_stack": 1.18}, {"atom": "Ga12", "bonds_angstrom": {"O127": 1.824, "O143": 1.863, "O109": 1.869, "O111": 1.872}, "bond_angles_degrees": [90.7, 100.1, 101.0, 101.6, 103.2, 147.1], "iao_charge": 1.1, "iao_charge_in_the_clean_stack": 1.14}], "distances_across_the_defect_angstrom": {"Ga17–Ga2": 2.52, "Ga11–Ga2": 2.8, "Ga2–Ga12": 2.91, "Ga17–Ga11": 3.57, "Ga17–Ga12": 3.59, "Ga11–Ga12": 3.65}, "new_bonds_angstrom": {"Ga2–Ga17": 2.52}, "largest_move_of_a_host_atom_angstrom": {"within 5 Å": 0.39, "beyond": 0.12}, "localised_orbitals": [{"eV": 1.77, "spin": "both", "filling": 1.0, "share_on_the_near_atoms": 0.9, "largest_shares": {"Ga17": 0.24, "Ga2": 0.16, "O92": 0.11, "O99": 0.09}}, {"eV": 5.38, "spin": "both", "filling": 0.0, "share_on_the_near_atoms": 0.41, "largest_shares": {"Ga17": 0.1, "Ga11": 0.08, "Ga1": 0.05, "O148": 0.03}}, {"eV": 5.69, "spin": "both", "filling": 0.0, "share_on_the_near_atoms": 0.44, "largest_shares": {"Ga17": 0.11, "Ga11": 0.07, "Ga2": 0.04, "Ga12": 0.04}}], "included_correction_for_periodic_images_eV": 0.0, "near_atoms_angstrom": {"Ga2": [-0.78, 0.81, -1.26], "Ga17": [-0.94, 0.97, 1.25], "Ga11": [1.96, 0.49, -0.78], "Ga12": [-0.68, -2.04, -0.68], "O143": [-1.33, -0.82, -1.92], "O148": [0.82, 1.35, -2.01], "O111": [0.72, -2.53, 0.47], "O99": [-2.72, 0.56, 0.77], "O92": [-0.57, 2.73, 0.73], "O119": [2.78, -0.7, 0.43], "O122": [1.8, -1.44, -1.95], "O101": [2.33, 2.07, 0.26], "O109": [-2.16, -2.36, 0.42], "O131": [-2.07, 2.08, -1.42], "O74": [1.51, 0.51, 3.03], "O76": [-0.65, -1.58, 3.06], "O63": [-1.2, 1.17, 3.1], "O127": [-0.95, -3.63, -1.54], "O126": [3.6, 0.9, -1.74]}}, "change of HSE06's formation energy in a cell of twice the area, eV": 0.01, "higher_forms_without_the_electronic_search": {"HSE06": [{"eV_higher": 0.09, "net_spin_moment_mu_B": 0, "new_bonds_angstrom": {"Ga11–Ga17": 2.67}, "broken_bonds_angstrom": {"Ga11–O122": 2.91, "Ga11–O126": 2.71}}], "r²SCAN": [{"eV_higher": 0.1, "net_spin_moment_mu_B": 0, "new_bonds_angstrom": {"Ga11–Ga17": 2.65}, "broken_bonds_angstrom": {"Ga11–O122": 2.91, "Ga11–O126": 2.71}}, {"eV_higher": 0.57, "net_spin_moment_mu_B": 0, "new_bonds_angstrom": {"Ga17–O115": 2.13}}]}}, {"charge": "−1", "formation_energy_eV": {"HSE06": 9.32, "HISS": 10.4, "r²SCAN": 8.53}, "in_HSE06": {"net_spin_moment_mu_B": 1, "atoms": [{"atom": "Ga17", "bonds_angstrom": {"O99": 1.856, "O92": 1.871, "O63": 1.947, "Ga11": 2.556}, "bond_angles_degrees": [85.0, 95.7, 98.4, 108.1, 130.2, 130.7], "iao_charge": 0.77, "iao_charge_in_the_clean_stack": 1.14}, {"atom": "Ga11", "bonds_angstrom": {"O101": 1.901, "O148": 1.921, "O119": 1.957, "Ga17": 2.556}, "bond_angles_degrees": [94.4, 94.5, 100.0, 100.2, 122.9, 133.4], "iao_charge": 0.77, "iao_charge_in_the_clean_stack": 1.12}, {"atom": "Ga2", "bonds_angstrom": {"O131": 1.874, "O148": 1.892, "O143": 1.897}, "bond_angles_degrees": [102.6, 103.5, 106.7], "iao_charge": 0.81, "iao_charge_in_the_clean_stack": 1.18}, {"atom": "Ga12", "bonds_angstrom": {"O127": 1.826, "O143": 1.839, "O111": 1.888, "O109": 1.901}, "bond_angles_degrees": [89.3, 97.8, 98.4, 100.5, 105.1, 150.2], "iao_charge": 1.1, "iao_charge_in_the_clean_stack": 1.14}, {"atom": "O122", "bonds_angstrom": {"Si172": 1.62, "Ga6": 1.902}, "bond_angles_degrees": [109.2], "iao_charge": -0.87, "iao_charge_in_the_clean_stack": -0.84}, {"atom": "O126", "bonds_angstrom": {"Si153": 1.633, "Ga15": 1.986, "Ga10": 2.033}, "bond_angles_degrees": [102.3, 116.2, 126.1], "iao_charge": -0.82, "iao_charge_in_the_clean_stack": -0.8}], "distances_across_the_defect_angstrom": {"Ga17–Ga11": 2.56, "Ga11–Ga2": 3.27, "Ga11–Ga12": 3.34, "Ga2–Ga12": 3.47, "Ga17–Ga12": 3.57, "Ga17–Ga2": 3.66}, "new_bonds_angstrom": {"Ga11–Ga17": 2.56}, "broken_bonds_angstrom": {"Ga11–O122": 3.0, "Ga11–O126": 2.82}, "largest_move_of_a_host_atom_angstrom": {"within 5 Å": 0.86, "beyond": 0.19}, "hirshfeld_spins": {"Ga2": 0.55}, "hyperfine_couplings_MHz": [{"atom": "Ga2", "isotope": "Ga-69", "isotropic": 4769.5, "principal_values": [4679.2, 4680.9, 4948.4]}, {"atom": "Ga12", "isotope": "Ga-69", "isotropic": 142.4, "principal_values": [138.0, 138.6, 150.7]}, {"atom": "O143", "isotope": "O-17", "isotropic": -107.2, "principal_values": [-124.2, -99.1, -98.4]}, {"atom": "O148", "isotope": "O-17", "isotropic": -89.0, "principal_values": [-111.6, -78.1, -77.3]}], "localised_orbitals": [{"eV": 1.66, "spin": "up", "filling": 1.0, "share_on_the_near_atoms": 0.86, "largest_shares": {"Ga17": 0.22, "Ga11": 0.22, "O92": 0.12, "O119": 0.06}}, {"eV": 1.69, "spin": "down", "filling": 1.0, "share_on_the_near_atoms": 0.86, "largest_shares": {"Ga17": 0.23, "Ga11": 0.23, "O92": 0.12, "O148": 0.06}}, {"eV": 3.43, "spin": "up", "filling": 1.0, "share_on_the_near_atoms": 0.81, "largest_shares": {"Ga2": 0.51, "O148": 0.08}}, {"eV": 5.49, "spin": "down", "filling": 0.0, "share_on_the_near_atoms": 0.55, "largest_shares": {"Ga2": 0.26, "O143": 0.05, "O148": 0.05}}, {"eV": 6.25, "spin": "up", "filling": 0.0, "share_on_the_near_atoms": 0.38, "largest_shares": {"Ga11": 0.09, "Ga17": 0.07, "Ga12": 0.05, "Ga57": 0.02}}], "included_correction_for_periodic_images_eV": 0.05, "near_atoms_angstrom": {"Ga11": [1.33, 0.63, -0.11], "Ga17": [-0.84, 1.01, 1.19], "Ga12": [-0.63, -1.99, -0.74], "O148": [0.84, 1.37, -1.81], "O143": [-1.34, -0.74, -1.89], "O111": [0.72, -2.53, 0.46], "O99": [-2.59, 0.56, 0.75], "Ga2": [-0.89, 1.01, -2.47], "O119": [2.71, -0.64, 0.46], "O92": [-0.58, 2.81, 0.78], "O122": [1.7, -1.66, -2.01], "O109": [-2.13, -2.32, 0.38], "O101": [2.31, 2.17, 0.44], "O131": [-2.0, 2.09, -1.42], "O76": [-0.61, -1.58, 3.07], "O63": [-1.16, 1.19, 3.1], "Ga6": [2.47, -2.47, -0.47], "O74": [1.58, 0.51, 3.11], "O127": [-0.92, -3.6, -1.56], "O126": [3.68, 0.91, -1.66], "Si172": [2.59, -2.03, -3.31], "Ga15": [3.85, 2.6, -0.64], "Ga10": [4.83, -0.37, -0.58], "Si153": [3.76, 0.75, -3.28]}}, "change of HSE06's formation energy in a cell of twice the area, eV": -0.05, "higher_forms_without_the_electronic_search": {"r²SCAN": [{"eV_higher": 0.44, "net_spin_moment_mu_B": 1, "new_bonds_angstrom": {"Ga11–Ga17": 2.56}, "broken_bonds_angstrom": {"Ga11–O122": 2.95, "Ga11–O126": 2.92}}]}}], "to_add_to_HSE06's_formation_energies_eV": {"with O from β-Ga₂O₃ that is in equilibrium with the element Ga": -3.27}, "HSE06's levels beyond that range, without the electronic search, eV": {"−1/−2": 4.97}, "agreement_of_the_functionals": {"formation_energies_of_one_sign": "3 of 4"}, "run_times": ["r²SCAN relaxation in our DFT code, 26 runs (248 to 249 atoms): 51 to 841 s each on 16 vCPUs (AMD EPYC, AMD EPYC 9755, Intel Xeon, Intel Xeon 6975P-C).", "search of the defect's forms with the learned potential PET-MAD, 2 runs (248 atoms): 222 to 304 s each on 16 vCPUs (Intel Xeon).", "r²SCAN single point with a search for lower states in our DFT code, 5 runs (248 to 249 atoms): 101 to 680 s each on 16 vCPUs (AMD EPYC, Intel Xeon, Intel Xeon 6975P-C, Intel Xeon Platinum 8488C).", "r²SCAN rough single points on the proposed forms in our DFT code, 4 runs (248 atoms): 98 to 136 s each on 16 vCPUs (AMD EPYC, AMD EPYC 9755).", "relaxations with a learned potential, and not DFT, 8 runs (248 atoms): 8 to 17 s each on one shared H100.", "r²SCAN relaxation in our DFT code, 2 runs (248 to 249 atoms): 12 to 13 s each on one H100.", "r²SCAN single point with a search for lower states in our DFT code (248 atoms): 12 s on one H100.", "HSE06 relaxation in our DFT code (249 atoms): 293 s on 16 vCPUs (AMD EPYC).", "HSE06 single point with a search for lower states in our DFT code (249 atoms): 37 s on one H200.", "HSE06 relaxation in our DFT code, 11 runs (248 to 497 atoms): 16 to 84 s each on one H100.", "HSE06 single point with a search for lower states in our DFT code, 8 runs (248 atoms): 35 to 43 s each on one H100.", "HISS single point with a search for lower states in our DFT code, 5 runs (248 to 249 atoms): 50 to 61 s each on one H100.", "TASK single point with a search for lower states in our DFT code, 4 runs (248 atoms): 12 to 16 s each on one H100.", "TASK single point with a search for lower states in our DFT code (249 atoms): 143 s on 16 vCPUs (AMD EPYC).", "HSE06 relaxation in our DFT code (498 atoms): 26 s on one H200."]}